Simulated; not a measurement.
{"formula": "CaNiNpO6", "space_group": "C2/c", "property": "effective masses", "method": {"name": "r²SCAN+U without spin–orbit coupling or phonons, as the bare bands' conductivity masses, averaged over each edge's carriers at 300 K", "program": "The DFT code and BoltzTraP2 26.3.1"}, "notes": ["A carrier's mass is the harmonic mean over directions.", "The distance to the next band is the least at one k-point, among the states within 0.1 eV of the edge.", "The masses are averaged over magnetic domains.", "The moments are held in their order, which a real crystal may have lost at 300 K. Another order, even of nearly the same energy, can halve or double a heavy mass.", "Values are capped at 50 mₑ. A heavier mass is only rough, and the interpolation's noise can make it far too light.", "These masses can depend strongly on the U, and with the same U two codes differed by a quarter in one of our tests. Real carriers in such a crystal may hop as small polarons, which are left out.", "In reality an actinide's 5f bands are much changed by spin–orbit coupling and by correlation, which are left out, so the figures for any edge that is made of them are only a rough guide.", "The remaining notes are on the crystal's structure and ground state.", "In our tests on oxides, the gap in r²SCAN with a U missed measured ones by 0.5 eV on average, and was about as often too wide as too narrow.", "With spin–orbit coupling a gap in r²SCAN+U is usually too narrow, so it needn't be nearer the real one than the gap without.", "r²SCAN+U can choose the wrong magnetic order, or give one to a crystal that really has none."], "caution": "Some of these results are doubtful; see the notes after them.", "structure": {"cell": {"a": 5.329, "b": 8.792, "c": 10.121, "beta": 91.89}, "sites": [["Ca", "4a", 0, 0, 0], ["Ni", "4e", 0, 0.325, 0.25], ["Np", "4e", 0, 0.6619, 0.25], ["O", "8f", 0.1337, 0.4856, 0.3575], ["O", "8f", 0.1696, 0.1765, 0.3523], ["O", "8f", 0.1702, 0.1865, 0.8617]], "relaxed_in": "r²SCAN+U (U = 2.4 eV on Ni)", "starting_structure": "a calculated one from the Alexandria database"}, "values": {"electron_mass_mₑ": 48, "electron_masses_by_direction_mₑ": {"along b": 27, "at 3° from the normal to the bc plane": 47, "at 3° from c": "over 50"}, "electron_density_of_states_mass_mₑ": 23, "effective_density_of_conduction_states_at_300_K_per_cm3": 2.8e+21, "distance_to_the_next_conduction_band_of_its_spin_eV": 0.0, "hole_mass_mₑ": 9.7, "hole_masses_by_direction_mₑ": {"at 24° from a": 5.5, "at 3° from [101]": 15, "along b": 17}, "hole_density_of_states_mass_mₑ": 11, "effective_density_of_valence_states_at_300_K_per_cm3": 9.2e+20, "distance_to_the_next_valence_band_of_its_spin_eV": 0.01}, "ground_state": {"method": "r²SCAN+U", "program": "dft", "energy_above_hull_meV_per_atom": 107, "magnetic_order": "antiferromagnetic"}, "notes_on_the_results": {"notes": ["Electrons: 27.4 mₑ along b, 47.3 at 3° from the normal to the bc plane and 230 at 3° from c, with a harmonic mean of 48.4. Their density-of-states mass, with all bands and valleys, is 23.0 mₑ. At the edge's own wavevector, the next band of its spin lies 0.02 eV higher. Among the states within 0.1 eV of the edge, that vertical distance falls to zero.", "The gap of these bands, 1.00 eV, is well under HSE06's, 2.40, but HSE06 can overstate the gaps of such compounds, so either may be the nearer.", "The magnetic cell is twice as large as the crystal's primitive cell. That folds the bands, so the next band can be the same one, brought from another wavevector.", "A check of the slopes at some points suggests that the interpolation makes the electrons about 8% too heavy.", "The remaining notes are on the crystal's structure and ground state.", "The crystal's relaxation began in space group P-31c with 18 atoms in the primitive cell, and didn't keep that symmetry.", "Against the structure on which the magnetic orders were first compared, the lowest one's relaxation strains the crystal by up to 3.4% and shifts atoms by up to 0.11 Å.", "The ground state's band edges weren't searched for again with spin–orbit coupling, so its gap with that may be too wide."], "on_the_method": {"known_error": "We have no test on magnets or on bands as narrow as its electrons' and holes', whose masses depend strongly on the functional and the U, and whose real carriers often hop as small polarons."}}, "run_times": {"this_property": ["r²SCAN+U single point with band energies, 8 runs (36 atoms, 96 k-points, spin-polarised): from 73 s (bands at 68 k-points) to 5.5 min (bands at 160 k-points) on 16 vCPUs, summing to 25 min.", "BoltzTraP2, band interpolation and Boltzmann transport (36 atoms, 32 bands, 328 irreducible k-points): 7 s on 4 vCPUs (Intel Xeon).", "Together these used 6.7 vCPU-hours."]}}